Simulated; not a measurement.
{"formula": "MnIn2SbSe6", "space_group": "C2/c", "property": "magnetic ground state among collinear orders", "method": {"name": "r²SCAN+rVV10", "program": "dft", "known_error": "On metals of V to Ni other than oxides and halides in our tests, it told rightly whether a magnet has a net moment or is an antiferromagnet in 82 of 96, made strong magnets' net moments 14% too large on average, and gave moments to 13 of 22 that have no magnetic order. Its competing phases and elements may have used any of our builds. Put on one zero, their energies agreed within 0.13 meV per atom in nine of ten, but about one magnetic run in fifty ended in another state."}, "notes": ["The moments are spins alone, and a site's is that within a sphere whose radius is about 0.4 of its atom's shortest bond.", "A label such as Se1 counts that element's sites, in the structure's order.", "The values with spin–orbit coupling rest on a further run, with no atom moved and the spins started along c. All the others leave it out.", "The polarisation is averaged over about 0.1 eV.", "In our tests, without rVV10, r²SCAN made most magnetic metals' net moments too large, a few by over half. A weak moment can be several times too large, and even a large one may not be real.", "Without a U, r²SCAN+rVV10 can turn an insulating sulfide or selenide with moments into a metal, as r²SCAN did GaV₄S₈ in our tests, though most such metals had no gap in HSE06 either."], "caution": "Some of these results are doubtful; see the notes after them.", "values": {"magnetic_order": "ferromagnetic", "kind_of_order_is_decided_in_this_method": true, "net_moment_μB_per_formula_unit": 4.0, "magnetisation_T": 0.17, "site_moments_μB": {"Mn": 4.0, "Se1": -0.04, "Se2": -0.07}, "spin_polarisation_at_fermi_level_percent": 97, "whole_band_gap_of_the_insulating_spin_eV": 1.24, "with_spin_orbit": {"sizes_of_spin_moments_μB": {"Mn": 4.0}, "net_spin_moment_μB_per_formula_unit": 4.01}, "without_it_on_the_same_k_points": {"sizes_of_spin_moments_μB": {"Mn": 4.0}, "net_spin_moment_μB_per_formula_unit": 4.0}, "list_of_orders": [{"order": "parallel spins", "energy_meV_per_magnetic_atom": 0}, {"order": "spins opposed in none of the Mn–Mn pairs at 6.67 Å and 1/4 at 6.87 Å", "energy_meV_per_magnetic_atom": 16.7}, {"order": "spins opposed in half of the Mn–Mn pairs at 6.67 Å and half at 6.87 Å", "energy_meV_per_magnetic_atom": 17.9}, {"order": "spins opposed in half of the Mn–Mn pairs at 6.67 Å and all at 6.87 Å", "energy_meV_per_magnetic_atom": 18.0}, {"order": "spins opposed in all of the Mn–Mn pairs at 6.67 Å and half at 6.87 Å", "energy_meV_per_magnetic_atom": 30}]}, "structure": {"cell": {"a": 12.813, "b": 12.193, "c": 6.955, "beta": 101.28}, "sites": [["Mn", "4e", 0, 0.2431, 0.25], ["In", "8f", 0.1727, 0.09, 0.7939], ["Sb", "4e", 0, 0.5962, 0.25], ["Se", "8f", 0.116, 0.4032, 0.1403], ["Se", "8f", 0.1249, 0.2635, 0.5817], ["Se", "8f", 0.1306, 0.1011, 0.1408]], "relaxed_in": "r²SCAN+rVV10", "starting_structure": "a calculated one from the Alexandria database"}, "ground_state": {"method": "r²SCAN+rVV10", "program": "dft", "energy_above_hull_meV_per_atom": 89}, "notes_on_the_results": {"notes": ["By their coarse meshes of k-points, the list's energies can be several meV off.", "This is the lowest state found from ten collinear starts. The list's distances and energies, per Mn, are from rougher runs with fewer k-points, on the structure relaxed from parallel spins. With the two compared states relaxed and with the full k-points, the best other state of short period (spins opposed in none of the pairs at 6.67 Å and half at 6.87 Å) lies 23 meV per Mn higher. An order that turns over less often, as with two layers up and two down, or unevenly, as with one spin in four, lies closer to parallel spins, at +14.3 meV per Mn with the full k-points, but isn't counted as the best other state. At least one more order whose period is longer than the shortest in its direction lies closer too, and isn't counted either. The list leaves out further states, from +23 up.", "It is a half-metal, with its gap in the minority spin."]}}